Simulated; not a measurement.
{"formula": "Ca8PtN4", "space_group": "F-43m", "property": "second-order optical susceptibility", "method": {"name": "r²SCAN perturbation theory to third order, for the electrons at low frequency with the ions held", "program": "The DFT code, with our own scripts for the figures over directions", "known_error": "The error of these figures isn't known, since our tests against measurement counted no such run."}, "notes": ["The response has local fields but no excitons, and keeps r²SCAN's own gap, which is about 0.6 eV on its k-mesh, though a mesh can miss the band edges.", "A direction in square brackets is a lattice vector's.", "The values leave out spin–orbit coupling.", "The remaining notes are on the crystal's structure and ground state.", "With spin–orbit coupling a gap in r²SCAN is usually too narrow, so it needn't be nearer the real one than the gap without."], "caution": "Some of these results are doubtful; see the notes after them.", "structure": {"cell": {"a": 10.546}, "sites": [["Ca", "16e", 0.1454, 0.1454, 0.1454], ["Ca", "16e", 0.608, 0.608, 0.608], ["Pt", "4a", 0, 0, 0], ["N", "16e", 0.3765, 0.3765, 0.3765]], "relaxed_in": "r²SCAN", "starting_structure": "a calculated one from the Alexandria database"}, "values": {"powder_d_pm_per_V": null, "largest_d_with_pump_and_harmonic_polarised_alike_pm_per_V": null}, "ground_state": {"method": "r²SCAN", "program": "dft", "energy_above_hull_meV_per_atom": 88, "magnetic_order": "none"}, "notes_on_the_results": {"notes": ["This run failed a check, so its figures are only in these notes, as calculated, and aren't given as values. In r²SCAN the least direct gap is only 0.69 eV, under our limit of 0.7 eV, below which a response of third order depends strongly on the gap, and may not be converged.", "d = χ⁽²⁾/2 in pm/V, with x, y and z along a, b and c: d₁₄ = −432, and symmetry gives the rest.", "Kurtz and Perry's root mean square over orientations, as for a powder, is 365 pm/V. With the pump and its harmonic polarised alike, d reaches 499 pm/V, along [111].", "The electrons' refractive index at low frequency is 3.488. Miller's ratio, the powder's d over the cube of the mean susceptibility of 11.2, is 0.262 pm/V. The run bounds its own numerical error at 0.39 pm/V in an entry of d.", "The remaining notes are on the crystal's structure and ground state.", "At its size, the gap in r²SCAN is typically 20 to 40% too narrow, by our tests, and can be under half the real one."]}, "run_times": {"this_property": ["r²SCAN DFPT Raman tensors and χ⁽²⁾ with their ground state (13 atoms, 3×3×3 k-mesh, 6×6×6 k-mesh for the density and further k-points of its own for the field's response): 73 s on 16 vCPUs (Intel Xeon)."]}}